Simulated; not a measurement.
{"title": "Diffusion of Os through NiSi, by Ni vacancies", "series": ["Guests in NiSi, on the Ni site", "Os in silicides, on a metal's site"], "method": "Plane-wave PAW DFT in our DFT code, in a neutral periodic cell of the ideal crystal, of fixed size, at 0 K, with no zero-point energy or spin–orbit coupling. The learned potential PET-MAD-S 1.6 proposed starting structures, and gives none of the values. r²SCAN relaxed them with quicker settings: a 2×2×2 k-mesh, a smearing of 0.2 eV, coarser grids, larger cores for a host's late metals, and plane waves that fade out around 390 eV. r²SCAN's energies are single points at those structures, on a 6×6×6 mesh (interpolated from a coarser one) with that cutoff at 570 eV and a search for lower electronic and magnetic states, and are extrapolated from a smearing of 0.1 eV to none. PBEsol, RPBE and optB86b-vdW gave single points on the coarse mesh, with spin only where r²SCAN has moments and with those structures stretched to each one's own lattice, and take r²SCAN's correction for the mesh.", "search": "The potential found 18 forms and tried 55 paths between them. r²SCAN then made 15 relaxations, screened the saddles that could matter by single points, and made 9 climbing-image elastic bands, from bent starts. No saddle's vibrations were calculated. The search allows one vacancy, within 4.8 Å of the guest, and at most one host atom on a wrong site, so it leaves out clusters of vacancies. This is diffusion through the perfect lattice, while in a real film grain boundaries are often much faster.", "definitions": "The migration barrier is the highest saddle of the lowest path found on which the guest can travel without end, over the defect's lowest form. The pair has to travel as a whole, so the vacancy must also get round the guest, or leave it and come back. A binding energy is positive where the two attract. The activation energies are the highest saddle over the lone guest on its site, with and without the cost of making the vacancy, and hold at low temperature while few guests are paired. But where a vacancy costs less than the binding energy, most guests on these sites are paired in equilibrium, so the one with equilibrium vacancies counts from the pair, and equals the migration barrier. Clusters aren't allowed for. A guest that prefers another sort of site has to pay that difference too. A removed host atom goes to a reservoir at either of two limits. Each is where the host meets that pure element (face-centred cubic Ni; diamond-cubic Si) or, if that comes first, where the other element's vacancies cost nothing. Each method has its own limits, which are named as in r²SCAN. These are outer bounds, which ignore antisites, the host's other compounds and any that the guest would form. A relaxation volume is by how much the defect would swell the crystal at a fixed shape (which the bulk modulus also assumes), and directions are on the conventional cell's three axes.", "known_errors": "Against measurements, the main method's activation energies with equilibrium vacancies, taken at a pure element's chemical potential or midway between the two and not at these records' narrower limits, were 51% off on average (2.25 eV, and at worst 101% too high, for Mo in MoSi₂) for 10 cases in TiC, ZrC, NbC, NiAl, MoSi₂, TiSi₂, CoSi₂ and TiN, and 9 were too high. That misses our mark for the values. The other functionals erred alike. The cell's size and the search's limits explain a part. The rest, which wasn't tested, is probably that real samples are off stoichiometry, and diffuse by clusters of defects or along boundaries. So diffusion in a real film may be many decades faster. The barrier wasn't checked apart from the other terms. In tests, a final mesh 1.6 times as dense moved 9 barriers by 0.01 eV on average (0.4% of their size, and 0.03 eV at most), and 21 vacancies' formation energies by 0.03 eV on average (1.4% of their size, and 0.13 eV at most). Cells of twice the size moved 14 barriers by 0.09 eV on average (3.0% of their size, and 0.39 eV at most), and 12 vacancies' formation energies by 0.07 eV on average (2.3% of their size, and 0.29 eV at most). VASP in our DFT code's place moved 7 barriers by 0.01 eV on average (0.3% of their size, and 0.02 eV at most), and 4 vacancies' formation energies by 0.01 eV on average (0.3% of their size, and 0.02 eV at most). The search can miss a lower path or form. Of 53 routes that a test searched again, twice as hard and with other potentials, 4 ended with a saddle or a resting form over 0.1 eV lower, and 2 with one that much higher, by up to 23% of the barrier. Binding energies are less sure in proportion. The denser mesh moved 7 of them by 0.03 eV on average (9% of their size, and 0.06 eV at most), and the larger cells moved 10 by 0.04 eV (10%, and 0.14 eV at most).", "host": {"name": "NiSi", "structure": "MnP type", "space_group": "Pnma (62)", "r²SCAN lattice constants, Å": [5.113, 3.343, 5.57], "r²SCAN bulk modulus, GPa": 182, "supercell": "96 sites, at least 11.14 Å from their images", "formation energy, eV per atom": {"r²SCAN": -0.47, "PBEsol": -0.59, "RPBE": -0.46, "optB86b-vdW": -0.49}, "r²SCAN mean Bader charges, e": {"Ni": -0.52, "Si": 0.52}, "r²SCAN chemical potentials, in eV from the pure elements'": {"Ni-rich": {"Ni": 0.0, "Si": -0.95}, "Si-rich": {"Ni": -0.95, "Si": 0.0}}}, "values": {"migration barrier, eV": {"r²SCAN": 3.19, "PBEsol": 3.09, "RPBE": 2.94, "optB86b-vdW": 3.06}, "vacancy's formation energy, eV": {"against pure Ni": {"r²SCAN": 2.06, "PBEsol": 2.07, "RPBE": 1.89, "optB86b-vdW": 1.93}, "Ni-rich": {"r²SCAN": 2.06, "PBEsol": 2.07, "RPBE": 1.89, "optB86b-vdW": 1.93}, "Si-rich": {"r²SCAN": 1.11, "PBEsol": 0.88, "RPBE": 0.97, "optB86b-vdW": 0.95}}, "activation energy with equilibrium vacancies, eV": {"Ni-rich": {"r²SCAN": 5.09, "PBEsol": 5.02, "RPBE": 4.72, "optB86b-vdW": 4.88}, "Si-rich": {"r²SCAN": 4.14, "PBEsol": 3.84, "RPBE": 3.79, "optB86b-vdW": 3.9}}, "binding energy of the lowest pair, eV": {"r²SCAN": 0.16, "PBEsol": 0.14, "RPBE": 0.12, "optB86b-vdW": 0.12}, "activation energy at a fixed concentration of vacancies, eV": {"r²SCAN": 3.03, "PBEsol": 2.96, "RPBE": 2.82, "optB86b-vdW": 2.94}, "r²SCAN binding energy of a pair 4.18 Å apart, partly with the quicker settings, eV": 0.01, "the path's highest hop that moves the guest": {"in which": "the guest moves 2.66 Å", "its top over the lowest pair, eV": {"r²SCAN": 3.19, "PBEsol": 3.09, "RPBE": 2.94, "optB86b-vdW": 3.06}}, "directions": "That barrier is for travel along [1 0 0] or any equivalent. A vacancy that goes further than 4.8 Å from the guest wasn't tried, and might open more directions at that barrier.", "migration barrier in all three dimensions (an upper bound), eV": {"r²SCAN": 3.35, "PBEsol": 3.09, "RPBE": 2.95, "optB86b-vdW": 3.06}, "agreement": "r²SCAN, PBEsol, RPBE and optB86b-vdW put the migration barrier from 2.94 to 3.19 eV, a spread of 8% of r²SCAN's value."}, "rates": {"about": "Each is log₁₀ of a rate in s⁻¹, as ν exp(−E/kT) with that functional's energy. ν is 3.3 THz, the frequency in a sine-shaped well of the limiting hop's r²SCAN height, length and mass. That leaves out the entropy and the number of equivalent hops, which can add two or more decades, and an error of 0.1 eV is 0.75 decades at 400 °C.", "one pair's passages over the highest saddle": {"100 °C": {"r²SCAN": -30.5, "PBEsol": -29.3, "RPBE": -27.2, "optB86b-vdW": -28.9}, "400 °C": {"r²SCAN": -11.3, "PBEsol": -10.7, "RPBE": -9.5, "optB86b-vdW": -10.4}, "800 °C": {"r²SCAN": -2.4, "PBEsol": -2.0, "RPBE": -1.3, "optB86b-vdW": -1.9}}}, "the lowest form, in r²SCAN": {"form": "The guest is on a site of Ni, 0.07 Å from its centre. Empty site: Ni (3.3 Å from the guest).", "guest's nearest atoms' distances, Å": {"Si": [2.33, 2.36, 2.37, 2.39, 2.41, 2.45], "Ni": [2.67, 2.7, 2.73, 2.79]}, "guest's Bader charge, e": -1.65, "guest's Bader volume, Å³": 19.7, "guest's moment, μB": 0.0, "relaxation volume, Å³": 1.8, "atoms around the guest (x y z from it, Å)": "Si 1.71 0.05 1.58; Si 0.93 -1.76 -1.25; Si 0.95 1.76 -1.29; Si -1.61 -1.65 0.61; Si -0.87 0.07 -2.24; Si -1.63 1.72 0.62; Ni 2.59 0.06 -0.65; Ni -2.62 0.07 -0.67; Ni 0.06 -1.63 2.19; Ni 0.06 1.76 2.16; Ni -0.01 3.41 0.03"}, "the highest saddle, in r²SCAN": {"on a hop in which": "the guest moves 2.66 Å", "guest's nearest atoms' distances, Å": {"Si": [2.29, 2.29, 2.34, 2.47, 2.51], "Ni": [2.68, 2.92]}, "guest's Bader charge, e": -1.62, "guest's Bader volume, Å³": 21.7, "guest's moment, μB": 0.0, "relaxation volume, Å³": 4.0, "atoms around the guest (x y z from it, Å)": "Si -0.20 0.57 2.21; Si 2.05 -1.02 0.13; Si -0.67 -1.23 -1.87; Si -0.43 1.93 -1.48; Si 1.67 1.87 0.19; Ni -1.57 -1.27 1.76; Ni 1.08 -1.26 2.40; Si 0.09 -2.82 1.09; Ni 0.99 -2.72 -1.09; Ni -1.61 -2.75 -0.42; Ni -1.53 2.33 1.74; Si -3.19 -1.11 0.16"}, "path": {"about": "Energies here are r²SCAN's with the quicker settings, over form A, which is the lowest with the final ones. These hops can be repeated without end, and each round advances the guest by 2.56 Å along [1 0 0] on average.", "forms": {"A": {"energy, eV": 0.0, "form": "The guest is on a site of Ni, 0.07 Å from its centre. Empty site: Ni (3.3 Å from the guest)."}, "B": {"energy, eV": 0.19, "form": "The guest is on a site of Ni, 0.04 Å from its centre. Empty site: Ni (4.2 Å from the guest)."}, "C": {"energy, eV": 0.15, "form": "The guest is on a site of Ni, 0.02 Å from its centre. Empty site: Ni (4.1 Å from the guest)."}, "D": {"energy, eV": 0.11, "form": "The guest is on a site of Ni, 0.01 Å from its centre. Empty site: Ni (2.7 Å from the guest)."}, "E": {"energy, eV": 0.25, "form": "The guest is on a site of Ni, 0.03 Å from its centre. Empty site: Ni (2.7 Å from the guest)."}, "F": {"energy, eV": 0.15, "form": "The guest is on a site of Ni, 0.1 Å from its centre. Empty site: Ni (4.1 Å from the guest)."}, "G": {"energy, eV": 0.2, "form": "The guest is on a site of Ni, 0.04 Å from its centre. Empty site: Ni (4.2 Å from the guest)."}}, "hops": [{"from": "A", "to": "B", "in which": "an atom of Ni moves 2.69 Å", "top, eV": 2.49}, {"from": "B", "to": "C", "in which": "an atom of Ni moves 2.77 Å", "top, eV": 2.33}, {"from": "C", "to": "D", "in which": "an atom of Ni moves 2.77 Å", "top, eV": 1.97}, {"from": "D", "to": "E", "in which": "the guest moves 2.66 Å", "top, eV": 3.14}, {"from": "E", "to": "F", "in which": "an atom of Ni moves 2.79 Å", "top, eV": 2.37}, {"from": "F", "to": "G", "in which": "an atom of Ni moves 2.76 Å", "top, eV": 2.3}, {"from": "G", "to": "A", "in which": "an atom of Ni moves 2.69 Å", "top, eV": 2.58}]}, "run_times": ["r²SCAN relaxation of the perfect supercell, in our DFT code (96 atoms): 26 s on 16 vCPUs (AMD EPYC).", "r²SCAN single points at the full cutoff, on the fine mesh with a search for lower electronic states, and on the coarse mesh, in our DFT code, 2 runs (95 to 96 atoms): 1,314 to 1,347 s each on 16 vCPUs (AMD EPYC).", "single points in PBEsol, RPBE, optB86b-vdW, in our DFT code, 2 runs (95 to 96 atoms): 132 to 174 s each on 8 vCPUs (AMD EPYC, Intel Xeon).", "relaxations of a reference crystal or molecule in each functional, in our DFT code, 8 runs (1 to 8 atoms): 11 to 144 s each on 8 vCPUs (AMD EPYC).", "a search for forms and paths with the learned potential PET-MAD-S 1.6, which only proposes structures (95 atoms): 1,232 s on 8 vCPUs (AMD EPYC).", "a stretch of the search for the lowest path, which is many r²SCAN relaxations and elastic bands, in our DFT code (95 atoms): 118 s on one H100.", "r²SCAN single points at the full cutoff, on the fine mesh with a search for lower electronic states, and on the coarse mesh, in our DFT code, 4 runs (95 to 96 atoms): 38 to 46 s each on one H100.", "single points in PBEsol, RPBE, optB86b-vdW, in our DFT code, 2 runs (95 to 96 atoms): 10 to 17 s each on one H100.", "a search for single sites' forms with the learned potential PET-MAD-S 1.6, which only proposes structures, 2 runs (95 to 96 atoms): 63 to 270 s each on 4 vCPUs (AMD EPYC).", "r²SCAN relaxations of one site, in our DFT code, 2 runs (95 to 96 atoms): 77 to 79 s each on 8 vCPUs (AMD EPYC, AMD EPYC 9755)."]}